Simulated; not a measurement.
{"formula": "BaFeSi4O10", "space_group": "P4/nmm", "property": "refractive index and optical absorption", "method": {"name": "r²SCAN+U by independent particles, moved to HSE06's gap, without excitons, local fields, phonons or spin–orbit coupling", "program": "dft", "known_error": "We have no test on magnets, and in our tests on 54 other crystals with direct gaps over 1.2 eV, it missed the refractive index measured below the gap by 3% on average."}, "notes": ["In a magnet one shift for all transitions is crude, and those within an ion's own shell, which colour many such crystals, are missing.", "The onsets share the error of HSE06's gap. In our tests on 44 magnetic insulators of 3d metals, HSE06 missed the measured gap, mostly an edge of absorption, by 0.7 eV on average, and was usually too wide.", "The remaining notes are on the crystal's structure and ground state.", "In our tests on oxides, the gap in r²SCAN with a U missed measured ones by 0.5 eV on average, and was about as often too wide as too narrow.", "r²SCAN+U can choose the wrong magnetic order, or give one to a crystal that really has none."], "caution": "The crystal's structure or ground state is in some doubt; see the notes after the results.", "structure": {"origin_choice": 2, "cell": {"a": 7.619, "c": 7.926}, "sites": [["Ba", "2a", 0.75, 0.25, 0], ["Fe", "2c", 0.25, 0.25, 0.1771], ["Si", "8j", 0.0422, 0.0422, 0.695], ["O", "4e", 0, 0, 0.5], ["O", "8i", 0.25, 0.0032, 0.7286], ["O", "8j", 0.0659, 0.0659, 0.1702]], "relaxed_in": "r²SCAN+U (U = 2.5 eV on Fe)", "starting_structure": "a calculated one from the Open Quantum Materials Database"}, "values": {"refractive_index_at_long_wavelengths": 1.62, "electronic_permittivity": 2.62, "refractive_index_at_589_nm": 1.63, "refractive_index_at_589_nm_by_polarisation": {"across c": 1.63, "along c": 1.65}, "birefringence_at_long_wavelengths": 0.015, "birefringence_at_589_nm": 0.017, "abbe_number": 54, "onset_of_direct_absorption_at_1_per_μm_eV": 4.8, "onset_above_band_gap_eV": 0.74, "onset_of_direct_absorption_at_10_per_μm_eV": 6.6, "direct_absorption_at_589_nm_per_μm": 0, "efficiency_of_an_ideal_solar_cell_0.5_μm_thick_by_direct_absorption_percent": 0.0}, "measured": ["Measured on BaFeSi4O10 (gillespite, P4/ncc): refractive index 1.617 (at 589 nm, along c, synthetic).", "Measured on BaFeSi4O10 (gillespite, P4/ncc): refractive index 1.621 (at 589 nm, in the basal plane).", "Measured on BaFeSi4O10 (gillespite, P4/ncc): refractive index 1.619 (at 589 nm, along c).", "Measured on BaFe(Si2O5)2 (P4/ncc): refractive index 1.621 (at 589 nm, middle principal value).", "Measured on BaFeSi4O10 (gillespite, P4/ncc): size of the birefringence 0.002 (single crystal, at 589 nm)."], "ground_state": {"method": "r²SCAN+U", "program": "dft", "energy_above_hull_meV_per_atom": 10, "magnetic_order": "ferromagnetic", "kind_of_order_is_decided_in_this_method": false}, "notes_on_the_results": {"notes": ["Every transition is moved up by 0.61 eV, which makes the least direct gap 4.30 eV, as in HSE06. The band gap in HSE06 is 4.06 eV, and without a phonon or the flip of a spin nothing is absorbed between the two.", "The transition across r²SCAN+U's least direct gap, at Γ, is forbidden or nearly so: its Kane energy 2|p|²/m is under 0.01 eV. The first transition at that point whose mean Kane energy is 1 eV or more lies 2.21 eV higher.", "Direct absorption that is under 1 per μm, but can still matter in a thick piece, begins at the least direct gap of 4.30 eV.", "Some polarisation reaches 1 per μm at 4.68 eV, and at 6.18 eV all of them do, a spread of 1.50 eV. By axis, it is first reached at 6.18 eV across c and 4.68 eV along c.", "Up to 11 eV, the mean ε₂, smoothed by 0.1 eV, has peaks of 0.72 at 6.9 eV and 2.3 at 8.8 eV.", "The remaining notes are on the crystal's structure and ground state.", "The crystal lies 10 meV per atom above another structure of this formula, a measured one (COD 9000418) in space group P4/ncc.", "The magnetic order is undecided, since the lowest states are too close to rank with confidence.", "The gap depends on the order: in r²SCAN+U and on the same k-points, another state, with opposed spins and no net moment, has a gap that is 0.16 eV wider."]}, "run_times": {"this_property": ["HSE06 single point with band energies (32 atoms, 3×3×3 k-mesh, bands at 7 k-points, spin-polarised): 77 s on 16 vCPUs (AMD EPYC).", "r²SCAN+U single point with independent-particle optics (32 atoms, 5×5×5 k-mesh, 224 bands, k·p interpolation between the k-points, spin-polarised): 53 s on 16 vCPUs (AMD EPYC).", "r²SCAN+U single point with independent-particle optics (32 atoms, 5×5×5 k-mesh, 1 k-point for the optics, 76 empty bands, spin-polarised): 47 s on 16 vCPUs (AMD EPYC).", "Together these used 47 vCPU-minutes."]}}